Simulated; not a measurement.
{"formula": "Sc4Se5S", "space_group": "C2/m", "property": "plasma frequency and Fermi velocity", "method": {"name": "r²SCAN", "program": "The DFT code and BoltzTraP2 26.3.1", "known_error": "In our tests on 28 metals, its plasma frequencies missed the measured ones by 13% in the median and were mostly too high, most of all in the magnets Fe and FeSn, at 1.7 and 2.6 times the measured."}, "notes": ["BoltzTraP2 interpolated the bands from 614 irreducible k-points. The sums over the Fermi surface are at 300 K, without spin–orbit coupling. The plasma frequency is Drude's, unscreened. All electrons are taken to have one mean free path λ, which isn't calculated. Correlations that make electrons heavier are left out."], "caution": "Some of these results are doubtful; see the notes after them.", "values": {"plasma_frequency_eV": 0.42, "rms_fermi_velocity_1e5_m_per_s": 2.06, "resistivity_times_mean_free_path_1e-16_ohm_m2": 612, "lowest_plasma_frequency_eV": 0.31, "highest_plasma_frequency_eV": 0.46, "resistivity_times_mean_free_path_along_best_axis_1e-16_ohm_m2": 496, "resistivity_times_mean_free_path_along_worst_axis_1e-16_ohm_m2": null}, "structure": {"cell": {"a": 16.613, "b": 3.817, "c": 7.738, "beta": 104.06}, "sites": [["Sc", "4i", 0.1722, 0, 0.601], ["Sc", "4i", 0.4968, 0, 0.2436], ["Se", "2a", 0, 0, 0], ["Se", "4i", 0.3368, 0, 0.6539], ["Se", "4i", 0.3376, 0, 0.171], ["S", "2c", 0, 0, 0.5]], "relaxed_in": "r²SCAN", "starting_structure": "a calculated one from the Alexandria database"}, "ground_state": {"method": "r²SCAN", "program": "dft", "energy_above_hull_meV_per_atom": 91, "magnetic_order": "none"}, "notes_on_the_results": {"notes": ["The plasma frequency is 0.46 eV along b, 0.46 at 2° from c and 0.31 at 2° from the normal to the bc plane, with a root mean square of 0.42.", "The resistivity times λ is 496 × 10⁻¹⁶ Ω m² along b, 506 at 2° from c and 1100 at 2° from the normal to the bc plane, with a harmonic mean of 612. A product of over 999 isn't given as a value, since it is only rough, and the k-mesh's noise can make it far too low.", "In this method it has few carriers, whose number rests on a slight overlap of the bands, so these figures are only rough.", "The remaining notes are on the crystal's structure and ground state.", "The ground state's bands, in r²SCAN, touch or overlap only slightly, and that functional can close a real gap."]}, "run_times": {"this_property": ["r²SCAN single point with band energies, 5 runs (10 atoms, 200 k-points): from 9 s (bands at 86 k-points) to 24 s (bands at 614 k-points) on 16 vCPUs (AMD EPYC), summing to 76 s.", "BoltzTraP2, band interpolation and Boltzmann transport, 3 runs (10 atoms, 4 bands): from 2 s (86 irreducible k-points) to 4 s (614 irreducible k-points) on 4 vCPUs (AMD EPYC), summing to 8 s.", "Together these used 21 vCPU-minutes."]}}